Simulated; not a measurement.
{"formula": "Mo2N", "space_group": "P6_3/mmc", "property": "vacancy", "of": {"defect": "Mo vacancy", "charge": 0}, "method": {"name": "r²SCAN supercell, relaxed in a fixed cell", "program": "dft", "known_error": "In 25 pure metals the vacancy's energy was 0.3 eV from the measured one on average and up to 1.1 eV off; no alloy or metallic compound was checked, and of magnetic compounds only two oxides, whose O vacancies were 0.3 and 0.9 eV too high."}, "notes": ["It is in a supercell of 72 atoms that repeats every 9.9 Å."], "caution": "Some of these results are doubtful; see the notes after them.", "structure": {"cell": {"a": 2.856, "c": 10.208}, "sites": [["Mo", "4f", "1/3", "2/3", 0.6128], ["N", "2c", "1/3", "2/3", 0.25]], "relaxed_in": "r²SCAN", "starting_structure": "a guess, made by putting other elements into another crystal's structure, and relaxing or resizing it with learned potentials"}, "values": {"formation_energy_with_its_atom_put_in_its_element_eV": 2.36, "the_same_with_no_atom_moved_eV": 2.9, "element_as": "bcc Mo (space group Im-3m)", "change_of_net_moment_muB": 0.0}, "ground_state": {"method": "r²SCAN", "program": "dft", "energy_above_hull_meV_per_atom": 19, "magnetic_order": "none"}, "notes_on_the_results": {"notes": ["Relaxing moves the nearest atoms: 3 N by 0.08 Å outwards.", "A learned potential (PET-OMat) gave DFT its first guess, and found no other low minimum by pushing the atoms around this vacancy.", "The crystal lies above a mixture that has elemental Mo, so Mo's chemical potential in it may be above the element's, which would raise the energy by as much."]}, "run_times": {"this_property": ["The learned potential PET-OMat, relaxations of a supercell with a vacancy (71 atoms, 1 defect position): 30 s on 16 vCPUs (Intel Xeon).", "r²SCAN relaxation in a fixed cell, 2 runs (3×3×3 k-mesh): 38 s (71 atoms, 5 steps) and 76 s (72 atoms, 6 steps) on 16 vCPUs (Intel Xeon).", "r²SCAN single point, 4 runs (71 atoms): from 63 s (3×3×3 k-mesh, spin-polarised) to 2.7 min (6×6×6 k-mesh) on 16 vCPUs, summing to 7.1 min.", "r²SCAN single point, 2 runs (6 atoms): 3 s (324 k-points) and 8 s (2,592 k-points) on 4 vCPUs (AMD EPYC).", "Together these used 2.5 vCPU-hours.", "Its runs, timed or not, include those on the perfect crystal, but not any shared ones behind its element's energy."]}}